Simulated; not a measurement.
{"formula": "ZnAl2GeN4", "space_group": "I-42m", "property": "vacancy", "of": {"defect": "N vacancy", "charge": 0}, "method": {"name": "r²SCAN supercell, relaxed in a fixed cell", "program": "dft", "known_error": "In 25 pure metals the vacancy's energy was 0.3 eV from the measured one on average and up to 1.1 eV off, and five vacancies other than O's in compounds with a gap were 0.2 to 1.1 eV too low; no alloy or metallic compound was checked, and of magnetic compounds only two oxides, whose O vacancies were 0.3 and 0.9 eV too high."}, "notes": ["It is in a supercell of 96 atoms that repeats every 10.4 Å.", "In the compound the chemical potential of N is at most its element's, and wherever it is lower, the vacancy costs less by as much.", "Only the neutral defect was calculated, though in a crystal with a gap a charged one may cost less.", "The remaining notes are on the crystal's structure and ground state.", "The gap in r²SCAN is typically 20 to 30% too narrow, by our tests."], "structure": {"cell": {"a": 4.462, "c": 8.725}, "sites": [["Zn", "2a", 0, 0, 0], ["Al", "4d", 0, 0.5, 0.25], ["Ge", "2b", 0, 0, 0.5], ["N", "8i", 0.2334, 0.2334, 0.3693]], "relaxed_in": "r²SCAN", "starting_structure": "a calculated one from the Alexandria database"}, "values": {"formation_energy_with_its_atom_put_in_its_element_eV": 4.74, "the_same_with_no_atom_moved_eV": 4.98, "element_as": "N₂ molecules", "change_of_net_moment_muB": 1.0}, "ground_state": {"method": "r²SCAN", "program": "dft", "energy_above_hull_meV_per_atom": 9, "magnetic_order": "none"}, "notes_on_the_results": {"notes": ["Relaxing moves the nearest atoms: 1 Ge by 0.06 Å inwards; 2 Al by 0.02 Å outwards; 1 Zn by 0.13 Å inwards.", "The crystal's gap in r²SCAN is 3.37 eV, and the vacancy leaves 1.0 electrons in it, about 2.6 eV above the valence band. Further filled levels lie up to about 0.2 eV above the valence band.", "A learned potential (PET-OMat) gave DFT its first guess, and found no other low minimum by pushing the atoms around this vacancy."]}, "run_times": {"this_property": ["The learned potential PET-OMat, relaxations of a supercell with a vacancy (95 atoms, 1 defect position): 69 s on 16 vCPUs (AMD EPYC).", "r²SCAN relaxation in a fixed cell, 3 runs (8 k-points): from 32 s (96 atoms, 4 steps) to 96 s (95 atoms, spin-polarised, 8 steps) on 16 vCPUs (AMD EPYC), summing to 2.8 min.", "r²SCAN single point, 4 runs (95 atoms, spin-polarised): from 37 s (8 k-points) to 95 s (18 k-points) on 16 vCPUs (AMD EPYC), summing to 3.5 min.", "r²SCAN single point, 2 runs (8 atoms): 4 s (96 k-points) and 20 s (216 k-points) on 4 vCPUs.", "Together these used 2.0 vCPU-hours.", "Its runs, timed or not, include those on the perfect crystal, but not any shared ones behind its element's energy."]}}